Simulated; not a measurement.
{"series": "V in the voids of amorphous equal alloys of Ta", "what_changes": "the other metal", "about": "These values are gathered from the members' own records, and the series may have further members that aren't given here. A pair of members is compared in the methods that have both. The methods disagree on it if two put it in opposite orders, each by more than any stated margin, and it's otherwise too close to tell if one is within that margin. Signs are counted likewise. A percentage is null where the mean size is within the margin. Agreement between methods doesn't show that they're right.", "quantities": [{"quantity": "the mean solution energy of an extra atom that was put into a void, against its element, in eV", "methods_and_checks": ["Plane-wave PAW DFT, on paths that a learned potential proposed, in cells of 100 to 120 atoms that learned potentials quenched. The other methods are single points on them, and PBEsol's and RPBE's are scaled to their own volumes. This missed its check. In 16 scored cases in glasses of metals alone, the main method's mean barrier was on average 48% from the measured activation energy of diffusion (Hahn et al., 1987; Dörner and Mehrer, 1991; Sharma et al., 1994; Faupel et al., 2003; Rigoni et al., 2024), and too low in all, where our mark was 20%. So these single hops' barriers and rates shouldn't be taken for those of long-range diffusion. Changes between guests in one glass were off by a mean of 0.18 eV, or 65% of their measured size, and 8 of the 8 over 0.3 eV had the right sign. Ag's mean barrier in CuZr was 32% over a doubtful measurement that we had set aside beforehand. No solution energy was checked. Sites differ, so in nitrides and carbides a case's mean solution energy has a standard error of about 0.24 eV (34% of its typical size), and its mean barrier one of 0.23 eV (18%). In other hosts those are 0.16 eV (26%) and 0.18 eV (16%)."], "members": [{"member": "amorphous Co₅₀Ta₅₀"}, {"member": "amorphous Ni₅₀Ta₅₀", "note": "In 6 of 6 places it took a host atom's site.", "PBEsol": 0.66}, {"member": "amorphous Cu₅₀Ta₅₀", "note": "In 3 of 6 places it took a host atom's site.", "PBEsol": 0.85, "RPBE": 0.83}, {"member": "amorphous Ru₅₀Ta₅₀", "note": "In 1 of 6 places it took a host atom's site.", "r²SCAN": 0.21, "PBEsol": 0.22, "RPBE": 0.23}]}, {"quantity": "the mean barrier of the lowest single hop that was found from where it came to rest, in eV", "methods_and_checks": ["Plane-wave PAW DFT, on paths that a learned potential proposed, in cells of 100 to 120 atoms that learned potentials quenched. The other methods are single points on them, and PBEsol's and RPBE's are scaled to their own volumes. This missed its check. In 16 scored cases in glasses of metals alone, the main method's mean barrier was on average 48% from the measured activation energy of diffusion (Hahn et al., 1987; Dörner and Mehrer, 1991; Sharma et al., 1994; Faupel et al., 2003; Rigoni et al., 2024), and too low in all, where our mark was 20%. So these single hops' barriers and rates shouldn't be taken for those of long-range diffusion. Changes between guests in one glass were off by a mean of 0.18 eV, or 65% of their measured size, and 8 of the 8 over 0.3 eV had the right sign. Ag's mean barrier in CuZr was 32% over a doubtful measurement that we had set aside beforehand. No solution energy was checked. Sites differ, so in nitrides and carbides a case's mean solution energy has a standard error of about 0.24 eV (34% of its typical size), and its mean barrier one of 0.23 eV (18%). In other hosts those are 0.16 eV (26%) and 0.18 eV (16%)."], "members": [{"member": "amorphous Co₅₀Ta₅₀"}, {"member": "amorphous Ni₅₀Ta₅₀", "note": "In 6 of 6 places it took a host atom's site.", "r²SCAN": 1.26, "PBEsol": 1.22, "RPBE": 1.13}, {"member": "amorphous Cu₅₀Ta₅₀", "note": "In 3 of 6 places it took a host atom's site.", "r²SCAN": 1.0, "PBEsol": 1.03, "RPBE": 0.95}, {"member": "amorphous Ru₅₀Ta₅₀", "note": "In 1 of 6 places it took a host atom's site.", "r²SCAN": 1.24, "PBEsol": 1.19, "RPBE": 1.13}]}, {"quantity": "the mean energy at that hop's top, against the guest's element, in eV", "methods_and_checks": ["Plane-wave PAW DFT, on paths that a learned potential proposed, in cells of 100 to 120 atoms that learned potentials quenched. The other methods are single points on them, and PBEsol's and RPBE's are scaled to their own volumes. This missed its check. In 16 scored cases in glasses of metals alone, the main method's mean barrier was on average 48% from the measured activation energy of diffusion (Hahn et al., 1987; Dörner and Mehrer, 1991; Sharma et al., 1994; Faupel et al., 2003; Rigoni et al., 2024), and too low in all, where our mark was 20%. So these single hops' barriers and rates shouldn't be taken for those of long-range diffusion. Changes between guests in one glass were off by a mean of 0.18 eV, or 65% of their measured size, and 8 of the 8 over 0.3 eV had the right sign. Ag's mean barrier in CuZr was 32% over a doubtful measurement that we had set aside beforehand. No solution energy was checked. Sites differ, so in nitrides and carbides a case's mean solution energy has a standard error of about 0.24 eV (34% of its typical size), and its mean barrier one of 0.23 eV (18%). In other hosts those are 0.16 eV (26%) and 0.18 eV (16%)."], "members": [{"member": "amorphous Co₅₀Ta₅₀"}, {"member": "amorphous Ni₅₀Ta₅₀", "note": "In 6 of 6 places it took a host atom's site.", "r²SCAN": 1.9, "PBEsol": 1.88, "RPBE": 1.78}, {"member": "amorphous Cu₅₀Ta₅₀", "note": "In 3 of 6 places it took a host atom's site.", "r²SCAN": 1.76, "PBEsol": 1.88, "RPBE": 1.79}, {"member": "amorphous Ru₅₀Ta₅₀", "note": "In 1 of 6 places it took a host atom's site.", "r²SCAN": 1.44, "PBEsol": 1.42, "RPBE": 1.36}]}]}